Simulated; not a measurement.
{"material": "Rh₂P on AlN(000-1)", "family": "contacts to nitride semiconductors", "design": {"semiconductor": "AlN", "face": "(000-1)", "contact": "Rh2P"}, "name": "Rh₂P on AlN(000-1)", "semiconductor": "AlN", "semiconductor_face": "(000-1)", "contact": "Rh2P", "contact_structure": "relaxed from COD 1539071", "contact_space_group": "Fm-3m", "spin": "none, so any magnetic order is left out", "terminating_element": null, "segregated_element": null, "method": "Periodic cells of alternating semiconductor and contact, each with two interfaces and its own orientation of the contact, which takes the strain. The learned potential PET-MAD chose each cell's endings and arrangement. Our DFT code then relaxed all but the semiconductor's middle in r²SCAN (PAW, 480 eV). A barrier joins r²SCAN's Fermi level to the bulk's HSE06 band edges through the electrostatic potential in that middle, with spin–orbit coupling in the valence edge. It is the named face's, and the interface energy is the mean of that face's and the opposite one's. The interface energy is against the bulk semiconductor and the strained contact, whose strain energy is the learned potential's, at the chemical potentials given, which are in the middle of any range that is left free, and against the pure element for any added atoms. That with no reservoir has each cell at the potentials that favour it least, of those that the two crystals allow. A relaxation has settled once its forces are under 0.12 eV/Å and the next step promises under 0.03 eV, or once they are under 0.35 eV/Å and two steps have gained under 0.03 eV.", "check_against_measurements": {"summary": "This method failed its comparison with measurements on such contacts. Against published electron barriers of 13 contacts on GaN and AlN, it was 1.16 eV off (root mean square), though studies of n-type and p-type layers differ by more than that among themselves. Within one study, the difference between two contacts was 1.00 eV off, which is worse than the 0.42 eV of predicting none. AlGaN₂, BN, most compounds and interface energies are unchecked. That comparison came before the search was made to favour stoichiometric faces, and a rerun of most of its cases was still worse than predicting none. The calculated gaps of GaN and AlN are 3.15 and 5.61 eV, against a measured 3.43 (Liu et al., MRS Proceedings) and 6.02 (Physical Review B 82, 075208, 2010). So these values are this method's, and aren't known to be a real contact's.", "properties": {}}, "notes": ["with one cell, the barrier is that of the arrangement found, and another search could give a different one", "on this polar face the barrier is rough, as the potential's slope in the semiconductor's middle is followed in a straight line to the face", "every interface is clean and at 0 K; the search lets the outer 3 to 4 Å of each crystal mix, which for a reactive metal can take up most or all of the contact, as that may be only 11 Å thick", "the search is short and can miss the lowest arrangement, and the barriers have no image lowering or band bending", "the k-mesh is shifted to leave out the zone's centre, so states at a band's very edge aren't sampled; a negative barrier means that the Fermi level lies in the band, and its size is rough", "VASP supplied the band edges' small steps from the k-mesh to the true extrema, and the spin–orbit shift", "in choosing the cells, any more or less N than a stoichiometric face has was priced at whichever end of the semiconductor's range of chemical potentials favours it least", "the search could add or remove outer atoms, so the element that meets the contact needn't be the one that usually ends this face"], "electron_barrier_eV": 2.13, "hole_barrier_eV": 3.48, "hse06_band_gap_eV": 5.61, "interface_energy_J_per_m2": 2.51, "interface_energy_with_no_reservoir_J_per_m2": 3.32, "values_are": "means over the cells", "cells_without_a_result": 0, "barrier_standard_error_eV": 0.27, "barrier_standard_error_is": "from the 0.27 eV by which such a contact's cells usually scatter", "chemical_potentials_against_the_elements_eV": {"Al": -1.63, "N": -1.63, "Rh": -0.63, "P": -1.27}, "cells": [{"contact_face": "(100)", "contact_strains_percent": [1.5, -2.3], "area_angstrom2": 75.2, "formula": "Al81N81P26Rh40", "electron_barrier_eV": 2.13, "hole_barrier_eV": 3.48, "interface_energy_J_per_m2": 2.51, "rough_electron_barrier_at_the_opposite_face_eV": 2.3, "k_mesh": [6, 2, 1], "largest_force_eV_per_angstrom": 0.097, "relaxation_settled": true, "thickest_mixed_layer_angstrom": 0.0, "contact_atoms": 66, "contact_atoms_over_3.6_angstrom_from_the_semiconductors": 40, "structure_from_the_learned_potential": {"lattice_angstrom": [[4.659, 2.69, 0.0], [-9.318, 10.759, 0.0], [0.628, 0.674, 35.33]], "species": ["P", "P", "P", "P", "P", "Rh", "Rh", "Rh", "Rh", "Rh", "Rh", "Rh", "Rh", "Rh", "Rh", "P", "P", "P", "P", "P", "Al", "Al", "Al", "Al", "Al", "Al", "Al", "Al", "Al", "N", "N", "N", "N", "N", "N", "N", "N", "N", "Al", "Al", "Al", "Al", "Al", "Al", "Al", "Al", "Al", "N", "N", "N", "N", "N", "N", "N", "N", "N", "Al", "Al", "Al", "Al", "Al", "Al", "Al", "Al", "Al", "N", "N", "N", "N", "N", "N", "N", "N", "N", "Al", "Al", "Al", "Al", "Al", "Al", "Al", "Al", "Al", "N", "N", "N", "N", "N", "N", "N", "N", "N", "Al", "Al", "Al", "Al", "Al", "Al", "Al", "Al", "Al", "N", "N", "N", "N", "N", "N", "N", "N", "N", "Al", "Al", "Al", "Al", "Al", "Al", "Al", "Al", "Al", "N", "N", "N", "N", "N", "N", "N", "N", "N", "Al", "Al", "Al", "Al", "Al", "Al", "Al", "Al", "Al", "N", "N", "N", "N", "N", "N", "N", "N", "N", "Al", "Al", "Al", "Al", "Al", "Al", "Al", "Al", "Al", "N", "N", "N", "N", "N", "N", "N", "N", "N", "Al", "Al", "Al", "Al", "Al", "Al", "Al", "Al", "Al", "N", "N", "N", "N", "N", "N", "N", "N", "N", "P", "P", "P", "P", "P", "P", "Rh", "Rh", "Rh", "Rh", "Rh", "Rh", "Rh", "Rh", "Rh", "Rh", "P", "P", "P", "P", "P", "Rh", "Rh", "Rh", "Rh", "Rh", "Rh", "Rh", "Rh", "Rh", "Rh", "P", "P", "P", "P", "P", "Rh", "Rh", "Rh", "Rh", "Rh", "Rh", "Rh", "Rh", "Rh", "Rh"], "cartesian_positions_angstrom": [[2.719, 2.346, -15.032], [-7.526, 9.326, -15.01], [-0.942, 3.448, -14.979], [-3.733, 8.291, -14.948], [-0.072, 7.175, -14.952], [-2.84, 3.946, -13.648], [-4.25, 6.394, -13.637], [-5.624, 8.817, -13.638], [-1.425, 1.552, -13.66], [-7.115, 11.191, -13.648], [-4.781, 12.53, -13.637], [0.929, 2.872, -13.452], [-0.5, 5.298, -13.418], [-3.305, 10.2, -13.405], [-1.906, 7.743, -13.39], [-5.305, 10.677, -12.386], [-2.489, 5.772, -12.361], [0.345, 0.922, -12.392], [1.472, 4.792, -12.33], [-6.014, 7.013, -12.311], [-3.11, 10.719, -10.345], [1.509, 2.696, -10.337], [-1.555, 8.088, -10.299], [0.019, 5.373, -10.289], [-1.648, 2.653, -10.23], [-4.738, 8.008, -10.219], [0.044, 0.055, -10.164], [-6.14, 10.772, -10.145], [-3.059, 5.408, -10.094], [-3.163, 8.926, -9.73], [-0.065, 3.557, -9.735], [3.072, 3.555, -9.687], [-6.252, 8.958, -9.674], [-4.58, 11.7, -9.652], [-1.48, 6.318, -9.632], [-4.654, 6.243, -9.623], [-7.693, 11.695, -9.65], [-3.128, 3.61, -9.621], [-3.118, 8.958, -7.763], [-0.015, 3.58, -7.764], [3.091, 3.579, -7.743], [-6.224, 8.957, -7.738], [-4.628, 11.664, -7.728], [-1.528, 6.291, -7.715], [1.571, 0.917, -7.727], [-4.667, 6.271, -7.71], [1.546, 6.273, -7.709], [-4.664, 8.071, -7.186], [-1.554, 2.681, -7.188], [0.006, 0.013, -7.194], [-6.196, 10.76, -7.194], [1.539, 2.702, -7.18], [-3.095, 5.386, -7.178], [-3.102, 10.742, -7.177], [0.002, 5.362, -7.171], [-1.567, 8.078, -7.169], [-6.207, 10.759, -5.264], [-4.659, 8.072, -5.261], [-3.103, 10.754, -5.258], [-3.103, 5.381, -5.255], [-1.559, 8.072, -5.253], [-1.55, 2.687, -5.262], [0.0, 5.372, -5.254], [0.002, 0.003, -5.264], [1.55, 2.694, -5.26], [1.555, 0.897, -4.698], [-6.212, 8.967, -4.694], [-4.657, 11.657, -4.698], [-4.659, 6.277, -4.695], [-3.11, 8.965, -4.685], [-3.105, 3.584, -4.696], [-1.551, 6.276, -4.691], [3.106, 3.585, -4.694], [-0.002, 3.582, -4.686], [1.553, 0.897, -2.781], [-6.212, 8.966, -2.781], [-4.659, 11.656, -2.781], [-4.659, 6.276, -2.781], [-3.106, 8.966, -2.781], [-3.106, 3.586, -2.781], [-1.553, 6.276, -2.781], [3.106, 3.586, -2.781], [0.0, 3.586, -2.781], [-6.212, 10.759, -2.193], [-4.659, 8.069, -2.193], [-3.106, 10.759, -2.193], [-3.106, 5.38, -2.193], [-1.553, 8.069, -2.193], [-1.553, 2.69, -2.193], [0.0, 5.38, -2.193], [0.0, 0.0, -2.193], [1.553, 2.69, -2.193], [-6.212, 10.759, -0.294], [-4.659, 8.069, -0.294], [-3.106, 10.759, -0.294], [-3.106, 5.38, -0.294], [-1.553, 8.069, -0.294], [-1.553, 2.69, -0.294], [0.0, 5.38, -0.294], [0.0, 0.0, -0.294], [1.553, 2.69, -0.294], [1.553, 0.897, 0.294], [-6.212, 8.966, 0.294], [-4.659, 11.656, 0.294], [-4.659, 6.276, 0.294], [-3.106, 8.966, 0.294], [-3.106, 3.586, 0.294], [-1.553, 6.276, 0.294], [3.106, 3.586, 0.294], [0.0, 3.586, 0.294], [1.553, 0.897, 2.193], [-6.212, 8.966, 2.193], [-4.659, 11.656, 2.193], [-4.659, 6.276, 2.193], [-3.106, 8.966, 2.193], [-3.106, 3.586, 2.193], [-1.553, 6.276, 2.193], [3.106, 3.586, 2.193], [0.0, 3.586, 2.193], [-6.212, 10.759, 2.781], [-4.659, 8.069, 2.781], [-3.106, 10.759, 2.781], [-3.106, 5.38, 2.781], [-1.553, 8.069, 2.781], [-1.553, 2.69, 2.781], [0.0, 5.38, 2.781], [0.0, 0.0, 2.781], [1.553, 2.69, 2.781], [-6.217, 10.767, 4.66], [-4.653, 8.072, 4.676], [-3.109, 10.763, 4.67], [-3.101, 5.37, 4.661], [-1.55, 8.063, 4.67], [-1.55, 2.69, 4.684], [0.002, 5.377, 4.669], [-0.002, 0.002, 4.668], [1.554, 2.692, 4.684], [1.55, 0.89, 5.294], [-6.216, 8.981, 5.263], [-4.672, 11.66, 5.284], [-4.647, 6.263, 5.265], [-3.095, 8.971, 5.275], [-3.113, 3.586, 5.295], [-1.554, 6.262, 5.286], [3.113, 3.583, 5.291], [0.0, 3.594, 5.29], [-4.645, 6.248, 7.136], [-6.228, 8.991, 7.134], [-3.091, 8.973, 7.164], [-1.541, 6.256, 7.167], [-4.67, 11.676, 7.164], [-0.004, 3.597, 7.185], [3.112, 3.579, 7.185], [1.55, 6.268, 7.184], [1.544, 0.898, 7.181], [-4.683, 8.055, 7.663], [-3.117, 10.797, 7.74], [-1.525, 8.04, 7.744], [-1.56, 2.69, 7.758], [1.547, 2.683, 7.756], [-6.211, 10.777, 7.849], [-9.302, 10.747, 7.85], [-0.002, 5.4, 7.855], [-3.089, 5.37, 7.855], [-4.587, 8.109, 9.489], [-3.128, 10.692, 9.604], [-1.62, 8.08, 9.608], [-1.495, 2.635, 9.636], [1.534, 2.767, 9.632], [-6.243, 10.812, 9.728], [-3.074, 5.325, 9.736], [4.627, 2.712, 9.758], [0.008, 5.34, 9.765], [-3.118, 8.958, 10.038], [-6.211, 8.956, 10.175], [-4.666, 6.279, 10.179], [3.081, 3.568, 10.192], [-0.026, 3.572, 10.2], [1.523, 0.973, 10.359], [-3.052, 3.522, 10.369], [-4.63, 11.615, 10.405], [-1.569, 6.32, 10.415], [-5.971, 8.539, 11.799], [-4.91, 6.701, 11.803], [1.301, 1.526, 12.052], [1.977, 5.741, 12.063], [-4.548, 11.478, 12.174], [-1.648, 6.461, 12.186], [-0.106, 3.264, 12.382], [2.778, 3.649, 12.38], [0.182, 5.936, 13.437], [-8.751, 10.636, 13.413], [-2.705, 10.903, 13.467], [-1.224, 8.344, 13.475], [-4.979, 9.558, 13.459], [-3.526, 7.042, 13.466], [-6.35, 11.874, 13.472], [-2.201, 4.7, 13.485], [3.297, 3.085, 14.742], [-0.328, 4.028, 14.764], [-3.126, 8.951, 14.872], [-4.058, 5.158, 14.924], [-6.884, 10.041, 14.908], [-0.827, 2.204, 16.12], [-6.428, 11.932, 16.202], [-3.597, 7.062, 16.225], [0.119, 5.958, 16.231], [-2.678, 10.827, 16.239], [-2.189, 4.614, 16.217], [1.494, 3.567, 16.159], [-5.004, 9.487, 16.216], [-1.274, 8.402, 16.252], [-8.77, 10.568, 16.184], [-1.742, 6.51, 17.617], [1.983, 5.441, 17.565], [-4.558, 11.371, 17.583], [-5.462, 7.601, 17.62], [1.027, 1.683, 17.54], [1.505, 3.568, 18.982], [-8.751, 10.55, 18.933], [-1.275, 8.403, 19.039], [-2.208, 4.631, 18.954], [-5.005, 9.486, 18.957], [0.121, 5.986, 19.023], [-0.815, 2.218, 18.917], [-2.678, 10.819, 19.02], [-3.602, 7.059, 18.966], [-6.43, 11.9, 18.934]]}, "structure_relaxed_in_r2scan": {"lattice_angstrom": [[4.659, 2.69, 0.0], [-9.318, 10.759, 0.0], [0.574, 0.671, 35.329]], "species": ["P", "P", "P", "P", "P", "Rh", "Rh", "Rh", "Rh", "Rh", "Rh", "Rh", "Rh", "Rh", "Rh", "P", "P", "P", "P", "P", "Al", "Al", "Al", "Al", "Al", "Al", "Al", "Al", "Al", "N", "N", "N", "N", "N", "N", "N", "N", "N", "Al", "Al", "Al", "Al", "Al", "Al", "Al", "Al", "Al", "N", "N", "N", "N", "N", "N", "N", "N", "N", "Al", "Al", "Al", "Al", "Al", "Al", "Al", "Al", "Al", "N", "N", "N", "N", "N", "N", "N", "N", "N", "Al", "Al", "Al", "Al", "Al", "Al", "Al", "Al", "Al", "N", "N", "N", "N", "N", "N", "N", "N", "N", "Al", "Al", "Al", "Al", "Al", "Al", "Al", "Al", "Al", "N", "N", "N", "N", "N", "N", "N", "N", "N", "Al", "Al", "Al", "Al", "Al", "Al", "Al", "Al", "Al", "N", "N", "N", "N", "N", "N", "N", "N", "N", "Al", "Al", "Al", "Al", "Al", "Al", "Al", "Al", "Al", "N", "N", "N", "N", "N", "N", "N", "N", "N", "Al", "Al", "Al", "Al", "Al", "Al", "Al", "Al", "Al", "N", "N", "N", "N", "N", "N", "N", "N", "N", "Al", "Al", "Al", "Al", "Al", "Al", "Al", "Al", "Al", "N", "N", "N", "N", "N", "N", "N", "N", "N", "P", "P", "P", "P", "P", "P", "Rh", "Rh", "Rh", "Rh", "Rh", "Rh", "Rh", "Rh", "Rh", "Rh", "P", "P", "P", "P", "P", "Rh", "Rh", "Rh", "Rh", "Rh", "Rh", "Rh", "Rh", "Rh", "Rh", "P", "P", "P", "P", "P", "Rh", "Rh", "Rh", "Rh", "Rh", "Rh", "Rh", "Rh", "Rh", "Rh"], "cartesian_positions_angstrom": [[2.774, 2.346, -15.03], [-7.471, 9.334, -15.025], [-0.892, 3.46, -14.976], [-3.674, 8.293, -14.966], [-0.014, 7.18, -14.954], [-2.781, 3.95, -13.656], [-4.198, 6.406, -13.657], [-5.56, 8.828, -13.662], [-1.356, 1.558, -13.678], [-7.079, 11.183, -13.637], [-4.741, 12.516, -13.64], [1.007, 2.863, -13.356], [-0.43, 5.302, -13.338], [-3.244, 10.222, -13.361], [-1.847, 7.758, -13.344], [-5.266, 10.668, -12.376], [-2.452, 5.773, -12.361], [0.372, 0.894, -12.37], [1.574, 4.806, -12.274], [-5.945, 7.041, -12.269], [-3.119, 10.707, -10.393], [1.496, 2.706, -10.392], [-1.564, 8.084, -10.33], [0.007, 5.371, -10.332], [-1.676, 2.64, -10.256], [-4.768, 7.994, -10.253], [0.038, 0.055, -10.176], [-6.149, 10.772, -10.174], [-3.064, 5.41, -10.12], [-3.184, 8.915, -9.738], [-0.084, 3.552, -9.74], [3.068, 3.549, -9.672], [-6.265, 8.96, -9.672], [-4.591, 11.697, -9.649], [-1.493, 6.314, -9.624], [-4.658, 6.238, -9.617], [-7.699, 11.697, -9.647], [-3.141, 3.617, -9.616], [-3.127, 8.954, -7.801], [-0.023, 3.58, -7.802], [3.083, 3.576, -7.767], [-6.234, 8.957, -7.767], [-4.632, 11.664, -7.755], [-1.532, 6.291, -7.74], [1.57, 0.92, -7.754], [-4.67, 6.266, -7.733], [1.537, 6.278, -7.734], [-4.673, 8.07, -7.179], [-1.562, 2.682, -7.18], [0.003, 0.014, -7.18], [-6.2, 10.76, -7.181], [1.531, 2.703, -7.169], [-3.099, 5.387, -7.157], [-3.108, 10.739, -7.169], [-0.003, 5.361, -7.159], [-1.574, 8.08, -7.159], [-6.21, 10.759, -5.274], [-4.663, 8.072, -5.275], [-3.107, 10.752, -5.271], [-3.105, 5.382, -5.261], [-1.564, 8.074, -5.264], [-1.554, 2.687, -5.276], [-0.003, 5.371, -5.264], [-0.001, 0.005, -5.274], [1.544, 2.695, -5.271], [1.554, 0.898, -4.686], [-6.216, 8.966, -4.683], [-4.658, 11.658, -4.686], [-4.663, 6.278, -4.682], [-3.114, 8.965, -4.674], [-3.107, 3.584, -4.683], [-1.552, 6.278, -4.678], [3.103, 3.585, -4.683], [-0.006, 3.582, -4.674], [1.553, 0.897, -2.781], [-6.212, 8.966, -2.781], [-4.659, 11.656, -2.781], [-4.659, 6.276, -2.781], [-3.106, 8.966, -2.781], [-3.106, 3.586, -2.781], [-1.553, 6.276, -2.781], [3.106, 3.586, -2.781], [0.0, 3.586, -2.781], [-6.212, 10.759, -2.193], [-4.659, 8.069, -2.193], [-3.106, 10.759, -2.193], [-3.106, 5.38, -2.193], [-1.553, 8.069, -2.193], [-1.553, 2.69, -2.193], [0.0, 5.38, -2.193], [0.0, 0.0, -2.193], [1.553, 2.69, -2.193], [-6.212, 10.759, -0.294], [-4.659, 8.069, -0.294], [-3.106, 10.759, -0.294], [-3.106, 5.38, -0.294], [-1.553, 8.069, -0.294], [-1.553, 2.69, -0.294], [0.0, 5.38, -0.294], [0.0, 0.0, -0.294], [1.553, 2.69, -0.294], [1.553, 0.897, 0.294], [-6.212, 8.966, 0.294], [-4.659, 11.656, 0.294], [-4.659, 6.276, 0.294], [-3.106, 8.966, 0.294], [-3.106, 3.586, 0.294], [-1.553, 6.276, 0.294], [3.106, 3.586, 0.294], [0.0, 3.586, 0.294], [1.553, 0.897, 2.193], [-6.212, 8.966, 2.193], [-4.659, 11.656, 2.193], [-4.659, 6.276, 2.193], [-3.106, 8.966, 2.193], [-3.106, 3.586, 2.193], [-1.553, 6.276, 2.193], [3.106, 3.586, 2.193], [0.0, 3.586, 2.193], [-6.212, 10.759, 2.781], [-4.659, 8.069, 2.781], [-3.106, 10.759, 2.781], [-3.106, 5.38, 2.781], [-1.553, 8.069, 2.781], [-1.553, 2.69, 2.781], [0.0, 5.38, 2.781], [0.0, 0.0, 2.781], [1.553, 2.69, 2.781], [-6.217, 10.766, 4.667], [-4.652, 8.073, 4.691], [-3.109, 10.76, 4.683], [-3.102, 5.37, 4.667], [-1.553, 8.065, 4.683], [-1.549, 2.689, 4.697], [0.001, 5.377, 4.677], [-0.002, 0.002, 4.677], [1.554, 2.693, 4.697], [1.552, 0.889, 5.277], [-6.216, 8.982, 5.256], [-4.671, 11.659, 5.27], [-4.646, 6.263, 5.257], [-3.095, 8.971, 5.279], [-3.113, 3.588, 5.279], [-1.556, 6.263, 5.272], [3.116, 3.582, 5.282], [0.001, 3.598, 5.281], [-4.643, 6.245, 7.144], [-6.23, 8.993, 7.142], [-3.092, 8.972, 7.199], [-1.539, 6.255, 7.166], [-4.67, 11.677, 7.163], [-0.004, 3.599, 7.198], [3.116, 3.576, 7.199], [1.55, 6.27, 7.182], [1.546, 0.897, 7.179], [-4.689, 8.05, 7.653], [-3.12, 10.801, 7.725], [-1.522, 8.035, 7.728], [-1.564, 2.69, 7.725], [1.547, 2.681, 7.722], [-6.209, 10.78, 7.826], [-9.294, 10.745, 7.818], [0.001, 5.405, 7.823], [-3.085, 5.371, 7.832], [-4.603, 8.1, 9.498], [-3.139, 10.701, 9.612], [-1.617, 8.068, 9.617], [-1.499, 2.634, 9.629], [1.532, 2.765, 9.624], [-6.247, 10.826, 9.732], [-3.064, 5.315, 9.74], [4.635, 2.708, 9.758], [0.005, 5.349, 9.763], [-3.12, 8.956, 9.98], [-6.218, 8.967, 10.142], [-4.66, 6.269, 10.148], [3.087, 3.563, 10.12], [-0.029, 3.581, 10.125], [1.518, 0.985, 10.328], [-3.047, 3.512, 10.339], [-4.634, 11.621, 10.39], [-1.568, 6.314, 10.402], [-5.963, 8.529, 11.781], [-4.914, 6.711, 11.788], [1.278, 1.525, 12.054], [1.962, 5.723, 12.068], [-4.558, 11.496, 12.183], [-1.638, 6.442, 12.196], [-0.106, 3.268, 12.351], [2.777, 3.652, 12.353], [0.177, 5.909, 13.424], [-8.775, 10.646, 13.396], [-2.697, 10.894, 13.434], [-1.229, 8.355, 13.444], [-4.976, 9.547, 13.428], [-3.536, 7.053, 13.435], [-6.366, 11.889, 13.452], [-2.2, 4.68, 13.466], [3.27, 3.11, 14.713], [-0.318, 3.989, 14.734], [-3.127, 8.952, 14.859], [-4.058, 5.142, 14.899], [-6.898, 10.051, 14.878], [-0.829, 2.199, 16.113], [-6.434, 11.945, 16.189], [-3.595, 7.055, 16.194], [0.119, 5.955, 16.232], [-2.682, 10.831, 16.223], [-2.184, 4.603, 16.203], [1.489, 3.569, 16.173], [-5.011, 9.494, 16.183], [-1.273, 8.401, 16.236], [-8.771, 10.573, 16.172], [-1.738, 6.505, 17.606], [1.98, 5.435, 17.577], [-4.562, 11.377, 17.569], [-5.464, 7.601, 17.609], [1.023, 1.686, 17.548], [1.5, 3.57, 19.023], [-8.75, 10.55, 18.928], [-1.27, 8.407, 19.044], [-2.21, 4.636, 18.949], [-5.005, 9.485, 18.932], [0.119, 5.991, 19.044], [-0.82, 2.219, 18.91], [-2.677, 10.821, 19.025], [-3.599, 7.063, 18.944], [-6.427, 11.902, 18.933]]}}], "notes_on_the_results": {"notes": ["the search could add or remove atoms at the chemical potentials given, as if from a reservoir, and the interface energy includes what that gained; had the two crystals been their only source, with pure elements left over, the same cells would give 3.32 J/m², or less if those elements reacted in turn"]}, "run_times": ["structure search with the learned potential PET-MAD, 3 runs (129 to 228 atoms): 541 to 1,500 s each on 16 vCPUs (AMD EPYC, Intel Xeon).", "r²SCAN relaxation in our DFT code (228 atoms): 405 s on 16 vCPUs (Intel Xeon).", "r²SCAN single point in our DFT code (228 atoms): 1,302 s on 16 vCPUs (Intel Xeon)."]}